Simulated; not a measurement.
{"formula": "Cu2Ga2Te3S", "space_group": "C2", "property": "infrared spectrum", "method": {"name": "r²SCAN+rVV10, from the harmonic vibrations at Γ and the Born charges, with the response to a field in r²SCAN", "program": "dft", "known_error": "In our tests of r²SCAN on 200 measured infrared and Raman lines of 41 crystals, half of the frequencies were within 1.6% and nine in ten within 7%, soft ones worst, but no intensity was compared with a measurement."}, "notes": ["By symmetry, the optical modes are 10A + 11B, seen in both Raman and infrared spectra.", "Only a few kinds of bond are examined in naming a mode's motion, so it may also stretch others.", "The lines are at their harmonic, transverse frequencies. Stability away from Γ wasn't calculated. Intensities are areas, averaged over directions and for a mole of the formula as it's written. A relative one has the largest as 100. Brackets give the direction of the field that is absorbed. Only the main shares of the kinetic energy are given.", "The values leave out spin–orbit coupling.", "The remaining notes are on the crystal's structure and ground state.", "r²SCAN+rVV10 puts Cu's and Ag's filled d levels too high, so such a compound's gap is typically 0.6 to 1.1 eV too narrow, and can close."], "values": {"infrared_active_lines": 21, "strongest_line_cm-1": 309, "its_intensity_km_per_mol": 511, "total_intensity_km_per_mol": 1367, "highest_polar_longitudinal_frequency_cm-1": 329, "lines": [{"frequency_cm-1": 62, "symmetry": "A (∥ b)", "relative_intensity": 0, "raman_active": true, "kinetic_energy": "Te 45%, Cu 40%"}, {"frequency_cm-1": 65, "symmetry": "B (⊥ b)", "relative_intensity": 0, "raman_active": true, "kinetic_energy": "Te 47%, Cu 37%"}, {"frequency_cm-1": 80, "symmetry": "A (∥ b)", "relative_intensity": 0, "raman_active": true, "kinetic_energy": "Te 55%, Ga 27%, Cu 18%"}, {"frequency_cm-1": 83, "symmetry": "B (⊥ b)", "relative_intensity": 2, "raman_active": true, "kinetic_energy": "Te 37%, Cu 34%, Ga 24%"}, {"frequency_cm-1": 88, "symmetry": "B (⊥ b)", "relative_intensity": 0, "raman_active": true, "kinetic_energy": "Te 38%, Ga 37%, Cu 18%"}, {"frequency_cm-1": 90, "symmetry": "A (∥ b)", "relative_intensity": 0, "raman_active": true, "kinetic_energy": "Te 40%, Cu 35%, Ga 21%"}, {"frequency_cm-1": 143, "symmetry": "A (∥ b)", "relative_intensity": 0, "raman_active": true, "kinetic_energy": "Cu 70%, Te 22%"}, {"frequency_cm-1": 146, "symmetry": "B (⊥ b)", "relative_intensity": 0, "raman_active": true, "kinetic_energy": "Cu 77%, Te 16%"}, {"frequency_cm-1": 155, "symmetry": "B (⊥ b)", "relative_intensity": 3, "raman_active": true, "kinetic_energy": "Te 60%, Cu 34%"}, {"frequency_cm-1": 156, "symmetry": "A (∥ b)", "relative_intensity": 0, "raman_active": true, "kinetic_energy": "Te 59%, Cu 32%"}, {"frequency_cm-1": 165, "symmetry": "B (⊥ b)", "relative_intensity": 3, "raman_active": true, "kinetic_energy": "Te 57%, Cu 32%"}, {"frequency_cm-1": 171, "symmetry": "B (⊥ b)", "relative_intensity": 6, "raman_active": true, "kinetic_energy": "Te 62%, Ga 18%, Cu 15%"}, {"frequency_cm-1": 171, "symmetry": "A (∥ b)", "relative_intensity": 5, "raman_active": true, "kinetic_energy": "Cu 52%, Te 46%"}, {"frequency_cm-1": 184, "symmetry": "A (∥ b)", "relative_intensity": 3, "raman_active": true, "kinetic_energy": "Ga 51%, Cu 30%"}, {"frequency_cm-1": 198, "symmetry": "B (⊥ b)", "relative_intensity": 42, "raman_active": true, "kinetic_energy": "Ga 57%, Te 42%"}, {"frequency_cm-1": 207, "symmetry": "A (∥ b)", "relative_intensity": 0, "raman_active": true, "kinetic_energy": "Ga 68%, Te 31%"}, {"frequency_cm-1": 213, "symmetry": "A (∥ b)", "relative_intensity": 32, "raman_active": true, "kinetic_energy": "Ga 68%, Te 32%"}, {"frequency_cm-1": 218, "symmetry": "B (⊥ b)", "relative_intensity": 19, "raman_active": true, "kinetic_energy": "Ga 73%, Te 27%"}, {"frequency_cm-1": 285, "symmetry": "B (⊥ b)", "relative_intensity": 18, "raman_active": true, "kinetic_energy": "S 84%", "motion": "stretches Cu–S"}, {"frequency_cm-1": 306, "symmetry": "A (∥ b)", "relative_intensity": 33, "raman_active": true, "kinetic_energy": "S 77%, Ga 19%", "motion": "stretches Ga–S and Cu–S"}, {"frequency_cm-1": 309, "symmetry": "B (⊥ b)", "relative_intensity": 100, "raman_active": true, "kinetic_energy": "S 82%, Ga 17%", "motion": "stretches Ga–S"}]}, "structure": {"cell": {"a": 12.885, "b": 5.837, "c": 5.816, "beta": 116.17}, "sites": [["Cu", "4c", 0.113, 0, 0.8357], ["Ga", "4c", 0.1194, 0.4545, 0.3866], ["Te", "2a", 0, 0.7312, 0], ["Te", "4c", 0.2495, 0.7221, 0.7656], ["S", "2b", 0, 0.2252, 0.5]], "relaxed_in": "r²SCAN+rVV10", "starting_structure": "a calculated one, made by putting other elements into a structure from the Materials Project or the Crystallography Open Database and relaxing it with the learned potential PET-OMat"}, "ground_state": {"method": "r²SCAN+rVV10", "program": "dft", "energy_above_hull_meV_per_atom": 29, "magnetic_order": "none"}, "notes_on_the_results": {"notes": ["The Born charges, as means over directions and each element's atoms, are 0.72 for Cu, 2.63 for Ga, −1.45 for Te and −2.36 for S. A line's dipole needn't follow from the mean Born charges, since their principal values run from −2.19 to −0.91 for Te and from −3.51 to −1.58 for S."]}, "run_times": {"this_property": ["r²SCAN+rVV10 finite-difference Γ-point phonons with their ground state (8 atoms, 135 k-points): 3.4 min on 16 vCPUs (AMD EPYC).", "r²SCAN DFPT permittivity and Born charges with their ground state (8 atoms, 135 k-points, 320-point k-mesh for the density and further k-points of its own for the field's response): 3.1 min on 16 vCPUs (AMD EPYC).", "Together these used 1.7 vCPU-hours."]}}